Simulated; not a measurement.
{"formula": "Na4Mn3PaSe8", "space_group": "R-3m", "property": "orbital make-up of the electronic states", "method": {"name": "r²SCAN, with Löwdin's projections of the states", "program": "our DFT code", "known_error": "In our tests on 61 crystals, our DFT code and VASP agreed within 0.05 eV on a centre and 1 point on a share nine times in ten, but another choice of orbitals often changes a share by 10 to 60% of itself, and typically moves a centre by 0.1 eV, or by 0.3 for an early metal's d and 0.7 for a metal's p."}, "notes": ["Our DFT code projects the states on free atoms' orbitals, made orthogonal by Löwdin's method, and our own script averages over energy, so counts and shares are approximate.", "A shell's centre is the mean energy of the middle 80% of its filled states, over all its element's atoms, and its marks are the means around their 10% and 90% points. Its count includes its share of the bonds, so a formally empty shell has one too.", "Energies are from the Fermi level, and states are counted down to −12 eV, or −17 for Pa 6d and Se 4p. A shell may have gaps between its marks, so its centre is a mean and needn't be a level. Weight in a distant band can pull a mark far out, and the centre too.", "In reality the 5f states of Pa are much changed by spin–orbit coupling and by correlation, which are left out, so their figures are only a rough guide.", "Densities of states are of both spins, and are converged to about 5%, except beside narrow peaks and in dips. Those at the Fermi level are averaged over about 0.1 eV, so beside a steep edge they take in its tail.", "The rest of the states lies in shells that aren't named, such as most elements' outer s, or in no orbital, as between the atoms. Most metals' empty p shells aren't projected on, so their neighbours' counts and shares take in part of that weight.", "The d shell of Pa is wide enough to take in part of the neighbours' states, so its weight in the filled states and at the Fermi level can be too high.", "These states are calculated without spin–orbit coupling, which would split Se 4p.", "The remaining notes are on the crystal's structure and ground state.", "Few compounds of Pa have been made, so a missing competing phase is likelier than usual.", "Without a U, r²SCAN can turn an insulating sulfide or selenide with moments into a metal, as r²SCAN did GaV₄S₈ in our tests, though most such metals had no gap in HSE06 either.", "r²SCAN can give a metal moments that are too large, or that the real one lacks, and can choose the wrong order."], "caution": "The crystal's structure or ground state is in some doubt; see the notes after the results.", "structure": {"cell": {"a": 7.856, "c": 20.789}, "sites": [["Na", "3a", 0, 0, 0], ["Na", "9e", 0.5, 0, 0], ["Mn", "9d", 0.5, 0, 0.5], ["Pa", "3b", 0, 0, 0.5], ["Se", "6c", 0, 0, 0.2324], ["Se", "18h", 0.1646, 0.8354, 0.0915]], "relaxed_in": "r²SCAN", "starting_structure": "a calculated one from the Alexandria database"}, "values": {"filled_shells": {"Mn 3d": {"electrons_per_atom": 5.3, "centre_eV": -3.18, "lower_mark_eV": -4.1, "upper_mark_eV": -1.4}, "Pa 6d": {"electrons_per_atom": 2.8, "centre_eV": null, "lower_mark_eV": null, "upper_mark_eV": -2.1}, "Pa 5f": {"electrons_per_atom": 1.7, "centre_eV": -1.73, "lower_mark_eV": -3.1, "upper_mark_eV": -0.8}, "Se 4p": {"electrons_per_atom": 4.9, "centre_eV": -2.58, "lower_mark_eV": -4.2, "upper_mark_eV": -1.0}}, "states_at_the_fermi_level_per_eV_per_atom": 0.2, "mean_states_per_eV_per_atom_in_ranges_from_the_fermi_level": {"−1.5 to 0 eV": 0.42, "−0.3 to 0 eV": 0.39, "0 to 0.3 eV": 0.21, "0 to 1.5 eV": 0.49}, "shares_at_the_fermi_level_percent": {"Se 4p": 67, "Mn 3d": 22, "Pa 5f": 4, "Pa 6d": 3, "the rest": 4}, "states_at_the_fermi_level_per_eV_per_atom_of_its_element": {"Mn 3d": 0.24, "Pa 6d": 0.083, "Pa 5f": 0.14, "Se 4p": 0.27}}, "ground_state": {"method": "r²SCAN", "program": "our DFT code", "energy_above_hull_meV_per_atom": 17, "magnetic_order": "ferromagnetic", "kind_of_order_is_decided_in_this_method": false}, "notes_on_the_results": {"notes": ["Part of Pa 6d lies far down, among the s bands, which pull its lower mark down to −12.8 eV, and can pull its centre too, which comes out at −4.83 eV, so neither is given as a value.", "Within 1.5 eV of the Fermi level the density of states, per eV and atom and averaged over about 0.1 eV, is highest (1.81) at +1.25 eV. It stays above half of that from +1.07 to +1.43 eV. Unaveraged, it is under 0.002, as in a gap or a very light band, from about +0.28 to +0.88 eV.", "The remaining notes are on the crystal's structure and ground state.", "The magnetic order is undecided, since the lowest states are too close to rank with confidence.", "The ground state's Fermi level lies about 0.2 eV below a gap of about 0.7 eV, with 1 hole between them for every 16 atoms."]}, "run_times": {"this_property": ["Our DFT code, r²SCAN single point with density of states (16 atoms, 6×6×6 k-mesh, 10×10×10 k-mesh for the density of states, spin-polarised): 2.5 min on 16 vCPUs (Intel Xeon)."]}}